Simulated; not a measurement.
{"property": "binding of a point defect to a dislocation", "host": "Si", "host_structure": "diamond-cubic", "dislocation": "Frank partial of vacancy type", "burgers_vector": "1/3⟨111⟩, 3.14 Å long", "line": "⟨110⟩", "fault_plane": "{111}", "form": "5/7 ring, with every atom fourfold (rings as seen along the line), which in r²SCAN lies 0.07 eV/Å above the lowest form found", "defect": "Si vacancy", "series": ["Substitutes for Si, and its vacancy, at the Frank partial of vacancy type in Si, by defect", "Si vacancy at the dislocations of Si, by dislocation", "A vacancy at the Frank partial of vacancy type in diamond-cubic elements, by host"], "definition": "The defect's energy in the perfect crystal less that at its best place found at the core, each over the same cell without it, so that a positive value means attraction. The defect is defined by the atoms added and removed, and may take any shape. The main value has the Fermi level at the middle of each method's own gap, and on each side the charge that HSE06 makes stable there, among those found. The cores' own bands keep their filling.", "cell": "A periodic cell of 616 atoms, 15.4 Å long along the line, has two straight dislocations of opposite sign, joined by a ribbon of intrinsic stacking fault. Each lies 16 Å from the nearest other, and the cell was strained to cancel its mean stress, except along the line. One dislocation takes the defect.", "method": "Plane-wave PAW DFT in our DFT code, at 0 K, with no vibrations or spin–orbit coupling. Every run has a cutoff of 330 eV (the middle of its fade, and below the program's default for many elements) and Gaussian smearing of 0.01 eV. r²SCAN relaxed the structures, at its own lattice. The values in HSE06 and a dielectric-dependent r²SCAN hybrid (8.5% exact exchange, which is 1/ε∞ in r²SCAN) are single points on those. Each supercell's energy follows our DFT code's search for lower electronic states, magnetic ones included. The reference is a perfect supercell of 576 atoms with the same length along the line. Forces are under 0.02 eV/Å, at the k-point (¼, ¼, ¼). Charged cells have Kumagai and Oba's correction, with r²SCAN's static permittivity (a mean of 11.7), and the two cells are aligned by the potential at the atoms farthest from the cores. A charge counts only where our own test finds its carriers bound to the defect, and not spread through the cell or along a core. A carrier that only a hybrid's own relaxation would trap is missed.", "search": "At the core the learned potential PET-MAD made 65 relaxations, from unlike sites and from random leaps. At each charge of the main search another learned potential relaxed 45 starts. DFT relaxed 20 structures: the lowest of those and some sites picked for their strain or bonding, and at other charges its own lowest. The perfect crystal was searched likewise, with 15 in DFT.", "known_errors": "This kind of calculation missed its small check against measurements. In Si, r²SCAN binds neutral O 44% and neutral B 90% more strongly than measured, and neutral Au 53% more weakly, though measurements average over sites. A weaker check of sites, mostly against images of nitride alloys, passed with 9 of 10: in eight cases in GaN, AlN and diamond (four from one experiment) r²SCAN puts the solute on the observed side of the core, as its size alone would, and in GaN it picks the dislocation that gathers more Al, but not the one that gathers more Mg. Binding energies in other hosts, and the charge levels, are unchecked. In 15 repeats, a cell with 1.8 times the atoms changed r²SCAN's binding by 0.025 eV (3%) on average, and by up to 0.08 eV (20%) for a charged dopant in GaAs. In 5, a longer line changed it by 0.016 eV (1%) on average. In 29 random cases, two searches from different seeds, one twice as wide and neither with exchanges of atoms, gave main values within 0.05 eV in 25. For a vacancy and an interstitial in SiC they differed by 0.6 and 0.7 eV (19 and 66%). In 6 cases the energy at some charge differed by over 0.1 eV, so the other charges and the levels are less sure. On 67 bindings in 14 semiconductors, r²SCAN in VASP differed by 0.024 eV (2%) on average, and at most by 0.18 eV (43%), for Cu in InP. That leaves out five in which VASP ended in another spin state, and those in which it gave no value. In 58 tests of r²SCAN, PBEsol and RPBE on small cells, these settings gave forces within 0.5% of those at 600 eV with the default cores.", "doubts": ["Some of these results are doubtful; see the notes after them."], "charge": {"at_the_core": 0, "in_the_perfect_crystal": 0}, "binding_energy_eV": {"r²SCAN": 2.83, "HSE06": 2.85, "dielectric-dependent r²SCAN hybrid": 2.91}, "agreement": "All find attraction. They span 0.08 eV, or 3% of their mean size.", "by_charge": {"+2": {"r²SCAN at the core": "3 Si at 1.62–2.21 Å from the defect's middle, 0.0 μB, but not stable while the clean core is neutral, so the core itself may hold these carriers", "r²SCAN in the perfect crystal": "4 Si at 2.33–2.39 Å from the defect's middle, 0.0 μB, and metastable, as freeing carriers to a band gains 0.08 eV"}, "+1": {"r²SCAN at the core": "3 Si at 1.62–2.19 Å from the defect's middle, 1.0 μB", "r²SCAN in the perfect crystal": "4 Si at 2.23–2.38 Å from the defect's middle, 1.0 μB", "binding_eV": {"r²SCAN": 3.06, "HSE06": 3.19}}, "0": {"r²SCAN at the core": "3 Si at 1.60–2.17 Å from the defect's middle, 0.0 μB", "r²SCAN in the perfect crystal": "4 Si at 2.08–2.09 Å from the defect's middle, 0.0 μB", "binding_eV": {"r²SCAN": 2.83, "HSE06": 2.85}}, "−1": {"r²SCAN at the core": "4 Si at 2.23–2.74 Å from the defect's middle, 1.0 μB", "r²SCAN in the perfect crystal": "4 Si at 1.97–2.15 Å from the defect's middle, 1.0 μB", "binding_eV": {"r²SCAN": 2.82, "HSE06": 2.89}}, "−2": {"r²SCAN at the core": "4 Si at 2.23–2.43 Å from the defect's middle, 0.0 μB, but not stable while the clean core is neutral, so the core itself may hold these carriers", "r²SCAN in the perfect crystal": "a central Si with 6 Si at 2.64–2.66 Å, 0.0 μB"}}, "charge_levels": {"about": "Transitions between the charges that count, in eV above the perfect crystal's valence edge, so with no shallow, hydrogen-like ones. HSE06 has only the charges that r²SCAN makes stable, or nearly so, in or near its gap, at the core or in the crystal. The core's are given only within the window in which the clean core stays neutral, as judged by the clean array's bands and by opening a bond to trap two carriers.", "r²SCAN": {"crystal's_gap": 0.77, "in_the_perfect_crystal": {"+1/0": 0.03, "0/−1": 0.56, "−1/−2": 0.71}, "window": [0.15, 0.54], "at_the_core": {"+1/0": 0.27}, "binding_eV_with_the_Fermi_level_at_the_window's_ends": [2.95, 2.83]}, "HSE06": {"crystal's_gap": 1.15, "in_the_perfect_crystal": {"+2/+1": 0.07, "+1/0": 0.12, "0/−1": 0.79, "−1/−2": 0.94}, "window": [0.17, 0.92], "at_the_core": {"+1/0": 0.47, "0/−1": 0.74}, "binding_eV_with_the_Fermi_level_at_the_window's_ends": [3.17, 2.89]}}, "by_place": {"about": "r²SCAN's binding at each unlike place that it relaxed, with the charge 0 there and in the perfect crystal. A vacancy that hopped has no volume here.", "columns": ["x from the core's middle (Å)", "y", "the clean site's volume (% over the crystal's)", "nearest atoms", "binding (eV)"], "rows": [[-0.9, 1.1, null, "3 Si at 1.60–2.17 Å from the defect's middle", 2.83], [-0.9, 1.1, null, "3 Si at 1.60–2.17 Å from the defect's middle", 2.83], [-0.9, 1.1, -5.0, "3 Si at 1.60–2.17 Å from the defect's middle", 2.83], [-3.1, 0.9, -10.0, "4 Si at 1.80–2.00 Å from the defect's middle", 2.71], [1.7, -0.9, 5.8, "3 Si at 2.24–2.77 Å from the defect's middle", 2.7], [-0.3, -0.1, -3.4, "4 Si at 2.12–2.30 Å from the defect's middle", 2.4], [-7.3, 10.8, 0.2, "4 Si at 1.95–2.24 Å from the defect's middle", 0.1, "between the dislocations"]]}, "structures_in_r²SCAN": {"about": "Of the main states. Atoms are given in Å from the middle of the defect, with z along the line, and at the core y normal to {111}. The crystal's nearest neighbours are 2.36 Å apart.", "clean_core": {"period_ang": 3.85, "in_7.70_ang_of_line": {"rings_of_3_4_5_or_7_atoms": {"5": 4, "7": 6}, "atoms_without_their_four_usual_neighbours": {}}, "shortest_and_longest_bonds_ang": {"Si–Si": [2.26, 2.56]}, "least_and_greatest_bond_angle_deg": [85, 134]}, "at_the_core": {"ang_from_the_core's_middle": 1.4, "side": "the extra half-plane's (compressed)", "nearest_atoms": "3 Si at 1.60–2.17 Å from the defect's middle", "moment_added_to_the_cell_muB": 0.0, "atoms": ["Si -1.54 0.08 -0.42", "Si 0.34 -1.11 -1.74", "Si -0.09 2.13 -0.36", "Si 0.80 -1.36 2.13", "Si -2.03 -2.30 -0.33", "Si 2.41 -1.93 -0.80", "Si -2.94 0.51 1.53", "Si 2.31 2.38 -0.53", "Si -0.90 -2.91 1.61", "Si -0.86 3.20 1.60", "Si -3.12 0.55 -2.11", "Si -0.02 0.06 -3.82", "Si 3.53 -1.03 1.17", "Si 0.13 0.02 3.87", "Si -0.97 -2.97 -2.29", "Si 3.46 1.49 1.37", "Si -0.88 3.26 -2.27", "Si -2.14 -0.19 3.59", "Si 0.24 2.31 3.53"]}, "in_the_perfect_crystal": {"nearest_atoms": "4 Si at 2.08–2.09 Å from the defect's middle", "moment_added_to_the_cell_muB": 0.0, "relaxation_volume_from_the_cell's_pressure_ang3": -21.2, "atoms": ["Si -1.02 0.41 1.77", "Si -0.14 -2.06 0.26", "Si 1.90 0.82 -0.27", "Si -0.73 0.82 -1.78", "Si -1.05 2.90 1.81", "Si 3.12 0.02 1.75", "Si -3.08 0.02 -1.81", "Si 1.02 -2.95 -1.75", "Si 2.21 3.15 -0.08", "Si -2.23 -3.13 0.07", "Si -0.02 -0.06 3.85", "Si -3.32 -0.06 1.95", "Si -1.05 3.15 -1.95", "Si 0.05 0.04 -3.85", "Si 1.07 -3.13 1.98", "Si 3.31 0.04 -1.98"]}}, "notes_on_the_results": {"doubts": ["This form of the core is metastable, and its atoms have moved, so part of the binding may be its own fall towards a lower form."]}, "run_times": ["r²SCAN relaxation of the host alone in the dipole's cell, with a search for lower electronic states, in our DFT code (616 atoms): 462 s on 32 vCPUs (AMD EPYC).", "a search of a defect's sites and shapes, with the learned potential PET-MAD, 2 runs (576 to 616 atoms): 171 to 338 s each on 16 vCPUs (AMD EPYC, Intel Xeon).", "r²SCAN relaxation of the defect in the dipole's cell, with a search for lower electronic states, in our DFT code, 20 runs (615 atoms): 30 to 178 s each on one H100.", "relaxations with a learned potential, and not DFT, 10 runs (575 to 615 atoms): 5 to 12 s each on one shared H100.", "HSE06 single point of the defect in the dipole's cell, with a search for lower electronic states, in our DFT code, 5 runs (615 atoms): 52 to 65 s each on one H100.", "HSE06 single point of the host alone in the dipole's cell, with a search for lower electronic states, in our DFT code (616 atoms): 51 s on one H200.", "r²SCAN relaxation of carriers that the clean core traps, in the dipole's cell, with a search for lower electronic states, in our DFT code, 2 runs (616 atoms): 401 to 707 s each on 32 vCPUs (AMD EPYC).", "dielectric-dependent r²SCAN hybrid single point of the defect in the dipole's cell, with a search for lower electronic states, in our DFT code (615 atoms): 88 s on one H100.", "dielectric-dependent r²SCAN hybrid single point of the host alone in the dipole's cell, with a search for lower electronic states, in our DFT code (616 atoms): 67 s on one H200.", "r²SCAN relaxation of the host alone in the perfect supercell, with a search for lower electronic states, in our DFT code (576 atoms): 321 s on 32 vCPUs (AMD EPYC).", "r²SCAN relaxation of the defect in the perfect supercell, with a search for lower electronic states, in our DFT code, 11 runs (575 atoms): 535 to 1,162 s each on 32 vCPUs (AMD EPYC).", "r²SCAN relaxation of the defect in the perfect supercell, with a search for lower electronic states, in our DFT code, 4 runs (575 atoms): 35 to 52 s each on one H100.", "HSE06 single point of the defect in the perfect supercell, with a search for lower electronic states, in our DFT code, 2 runs (575 atoms): 50 to 51 s each on one H100.", "HSE06 single point of the host alone in the perfect supercell, with a search for lower electronic states, in our DFT code (576 atoms): 47 s on one H100.", "HSE06 single point of the defect in the perfect supercell, with a search for lower electronic states, in our DFT code, 3 runs (575 atoms): 43 to 54 s each on one H200.", "dielectric-dependent r²SCAN hybrid single point of the defect in the perfect supercell, with a search for lower electronic states, in our DFT code (575 atoms): 54 s on one H200.", "dielectric-dependent r²SCAN hybrid single point of the host alone in the perfect supercell, with a search for lower electronic states, in our DFT code (576 atoms): 56 s on one H200."]}